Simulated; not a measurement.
{"formula": "In3AlSb4", "space_group": "P-43m", "property": "Raman spectrum", "method": {"name": "harmonic modes at Γ, from force constants by displacements in r²SCAN+rVV10, and Born charges and Raman tensors by perturbation theory in r²SCAN, with Placzek's formula for a powder's areas at 532 nm and 300 K, off resonance", "program": "The DFT code, with our own scripts for the modes, their symmetries and their areas", "known_error": "In our tests on 40 insulators, half of 110 measured Raman lines were met within 1.4%, and nine in ten within 7%."}, "notes": ["Strongest means of largest area. Widths aren't calculated, and a narrow line may stand taller.", "Polar modes are given at their transverse frequencies, with only the Raman area that is scattered within about 15 cm⁻¹ of those. Their longitudinal and oblique waves scatter at other frequencies, and are left out of the lines, the total and the shares.", "The values leave out spin–orbit coupling.", "The remaining notes are on the crystal's structure and ground state.", "Without spin–orbit coupling, a narrow gap in r²SCAN+rVV10 of a compound of Sb, Te, Hg or Tl can be too wide as well as too narrow.", "With spin–orbit coupling a gap in r²SCAN+rVV10 is usually too narrow, so it needn't be nearer the real one than the gap without."], "caution": "Some of these results are doubtful; see the notes after them.", "values": {"lines_allowed_by_symmetry": 6, "strongest_line_cm-1": null, "strongest_line_percent_of_area": null, "strongest_line_efficiency_1e-9_per_cm_per_sr": null, "total_efficiency_1e-9_per_cm_per_sr": null, "lines": [{"frequency_cm-1": 51, "symmetry": "T2", "area_percent_of_strongest": null, "kinetic_energy_and_motion": "Sb 57%, In 35%"}, {"frequency_cm-1": 147, "symmetry": "A1", "area_percent_of_strongest": null, "kinetic_energy_and_motion": "Sb 100%"}, {"frequency_cm-1": 148, "symmetry": "E", "area_percent_of_strongest": null, "kinetic_energy_and_motion": "Sb 100%"}, {"frequency_cm-1": 163, "symmetry": "T2", "area_percent_of_strongest": null, "kinetic_energy_and_motion": "In 74%, Sb 25%; stretches In–Sb"}, {"frequency_cm-1": 176, "symmetry": "T2", "area_percent_of_strongest": null, "kinetic_energy_and_motion": "In 50%, Sb 49%; stretches In–Sb"}, {"frequency_cm-1": 296, "symmetry": "T2", "area_percent_of_strongest": null, "kinetic_energy_and_motion": "Al 87%; stretches Al–Sb"}], "optical_modes_by_where_symmetry_allows_them": {"Raman": "A1 + E", "Raman and infrared": "4T2", "neither Raman nor infrared": "2T1"}, "mean_electronic_permittivity": 13.34}, "structure": {"cell": {"a": 6.427}, "sites": [["In", "3c", 0, 0.5, 0.5], ["Al", "1a", 0, 0, 0], ["Sb", "4e", 0.2415, 0.2415, 0.2415]], "relaxed_in": "r²SCAN+rVV10", "starting_structure": "an ordered model of a disordered alloy, made by putting other elements into a structure from the Materials Project or the Crystallography Open Database and relaxing it with the learned potential PET-OMat"}, "ground_state": {"method": "r²SCAN+rVV10", "program": "dft", "energy_above_hull_meV_per_atom": 6, "magnetic_order": "none"}, "notes_on_the_results": {"notes": ["In r²SCAN+rVV10 the least direct gap is only 0.59 eV, which is too small for us to rely on a response of third order. So the lines' areas are unsettled, and nothing that rests on them counts as a value.", "By the unsettled areas, the line of largest area, at 176 cm⁻¹ and of symmetry T2, has an efficiency of 13293 × 10⁻⁹ per cm and steradian, and 50% of the area of all the transverse lines. Together, they have 26409 in the same unit.", "With a least direct gap of only 0.59 eV in r²SCAN+rVV10, the Raman strengths are rough, and in our test a gap of 1.2 eV gave ZnO the wrong strongest line. They grow fast as a gap narrows, so any error in the gap shows in them, and a laser of 2.33 eV that is near the real gap, or above it, gives other strengths, by resonance.", "A separate calculation of its harmonic spectrum, by frozen waves, found no imaginary mode at its own wavevectors.", "The remaining notes are on the crystal's structure and ground state.", "Another structure of this formula, one built by analogy with a form of In₃GaSb₄, in space group I-42m, lies 5 meV per atom below the crystal."]}, "run_times": {"this_property": ["r²SCAN+rVV10 finite-difference Γ-point phonons with their ground state (8 atoms, 128 k-points): 30 s on 16 vCPUs (AMD EPYC).", "r²SCAN DFPT permittivity and Born charges with their ground state (8 atoms, 128 k-points, 128-point k-mesh for the density and further k-points of its own for the field's response): 32 s on 16 vCPUs (AMD EPYC).", "r²SCAN DFPT Raman tensors and χ⁽²⁾ with their ground state (8 atoms, 4×4×4 k-mesh, 9×9×9 k-mesh for the density and further k-points of its own for the field's response): 4.0 min on 16 vCPUs (AMD EPYC).", "Together these used 81 vCPU-minutes."]}}